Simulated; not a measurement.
{"formula": "Ti4O7", "space_group": "P-1", "property": "relaxed structure and ground state", "method": {"name": "PBE0", "program": "dft", "in_general": "The crystal is relaxed with density functional theory in a plane-wave PAW code, using PBE0, a hybrid functional with a quarter of exact exchange, with spin. DFT starts from a learned potential's guess (PET-MAD or PET-OMat) where that lies near the starting structure, and from the starting structure too where the guess goes far. A few collinear magnetic orders are tried wherever a moment survives, and the relaxation keeps the starting symmetry unless such an order lowers it. All this is at 0 K, for perfectly ordered crystals, without zero-point energy, spin–orbit coupling, a Hubbard U or long-range dispersion forces. Here r²SCAN relaxes each crystal first and searches its magnetic orders. PBE0 then relaxes it again on a coarser k-mesh, and its energy is corrected to the usual mesh by the change that r²SCAN shows between the two. In HSE06, where we tested it, that leaves an error of about 2 meV per atom in an insulator, and up to 20 in a metal. Where both functionals give a crystal no moments and a gap of over 0.15 eV, and r²SCAN shows that the coarser mesh displaces its structure, that is corrected in the same way."}, "values": {"volume_Å3_per_atom": 10.65, "density_g_per_cm3": 4.3, "band_gap_eV": 2.21, "least_direct_gap_eV": 2.32, "magnetic_order": "ferrimagnetic", "net_spin_moment_μB_per_formula_unit": 1.0, "largest_atomic_spin_moment_μB": 0.66}, "structure": {"cell": {"a": 5.648, "b": 6.937, "c": 7.118, "alpha": 63.56, "beta": 71.07, "gamma": 75.54}, "sites": [["Ti", "2i", 0.1825, 0.1025, 0.2567], ["Ti", "2i", 0.1947, 0.102, 0.7558], ["Ti", "2i", 0.279, 0.63, 0.5933], ["Ti", "2i", 0.2875, 0.6311, 0.0927], ["O", "2i", 0.0193, 0.167, 0.5306], ["O", "2i", 0.0865, 0.3803, 0.7603], ["O", "2i", 0.1766, 0.7812, 0.7974], ["O", "2i", 0.2073, 0.9481, 0.056], ["O", "2i", 0.3592, 0.3437, 0.0844], ["O", "2i", 0.3998, 0.5319, 0.3461], ["O", "2i", 0.475, 0.889, 0.3711]], "relaxed_in": "PBE0", "starting_structure": "a measured one from the Crystallography Open Database", "before_relaxation": {"space_group": "P-1", "cell": {"a": 5.594, "b": 6.913, "c": 7.13, "alpha": 64.09, "beta": 70.98, "gamma": 75.32}, "sites": [["Ti", "2i", 0.1813, 0.0987, 0.2582], ["Ti", "2i", 0.1875, 0.1005, 0.7573], ["Ti", "2i", 0.2826, 0.6281, 0.5915], ["Ti", "2i", 0.2828, 0.6319, 0.0892], ["O", "2i", 0.0271, 0.1692, 0.5218], ["O", "2i", 0.0862, 0.3862, 0.7631], ["O", "2i", 0.1762, 0.7792, 0.8001], ["O", "2i", 0.2091, 0.9468, 0.0622], ["O", "2i", 0.3536, 0.3404, 0.083], ["O", "2i", 0.3915, 0.5318, 0.3456], ["O", "2i", 0.4602, 0.8956, 0.373]]}}, "measured": ["Measured at an unlisted temperature: a = 5.594 Å, b = 6.913 Å, c = 7.130 Å, α = 64.09°, β = 70.98° and γ = 75.32° (Hodeau and Marezio, Journal of Solid State Chemistry, 1979; COD 1008049). The relaxed volume is 0.8% larger. In the measured cell, the relaxed fractional coordinates put every atom within 0.09 Å of its measured place."], "notes_on_the_results": {"notes": ["Relaxed Ti₄O₇: space group P-1, 22 atoms in the primitive cell, 10.65 Å³ per atom, 4.30 g/cm³", "Neighbours: Ti1 has 6 O at 1.87 to 2.12 Å [TiO₆ octahedron, uneven bonds, angles 77 to 106°]. Ti2, Ti3 and Ti4 have 6 O at 1.79 to 2.25 Å [TiO₆ octahedron, uneven bonds, angles 75 to 108°]. O1 and O4 have 4 Ti at 1.93 to 2.25 Å. O2, O5 and O6 have 3 Ti at 1.87 to 2.03 Å. O3 has 4 Ti at 2.01 to 2.13 Å. O7 has 3 Ti (1 at 1.79, 1 at 2.04 and 1 at 2.07 Å). The shortest Ti–Ti distance is 2.88 Å.", "Formation energy: −3.169 eV per atom, from ω-Ti (space group P6/mmm; PBE0 puts this form 12 meV per atom lower than hcp Ti) and O₂ molecules.", "Magnetism: ferrimagnetic, with a net moment of 1.00 μB per formula unit (μ₀M = 0.099 T). Spins are opposed in all of the Ti1–Ti3 pairs at 2.99 Å and in none at 3.12 Å. The moments within atomic spheres, whose radii are about 0.4 of each atom's shortest bond and so grow with it, are Ti1 ±0.59; Ti3 0.66 and 0.05; Ti4 0.64 and 0.03 μB. r²SCAN's lowest order has no gap, so the orders were also searched in r²SCAN with a U, and its best with opposed spins was then relaxed in PBE0, as were parallel spins. In PBE0 it lies 14.4 meV per magnetic atom below them. In r²SCAN itself, the best order with opposed spins lies 4.2 meV per magnetic atom below parallel spins.", "The d or f electrons can settle in several states. Started from orbitals that a U had ordered, they end 12 meV per atom lower than from the usual start, before PBE0 moves any atom, and that state is given. The U itself isn't in the result.", "This state shifts atoms by up to 0.09 Å, which is averaged out in the structure above. Before that averaging, half of Ti3 has 6 O at 2.00 to 2.10 Å and half has 6 O at 1.85 to 2.08 Å; half of Ti4 has 6 O at 1.96 to 2.08 Å and half has 6 O at 1.81 to 2.20 Å; half of Ti1 has 6 O at 1.87 to 2.14 Å and half has 6 O at 1.88 to 2.11 Å.", "r²SCAN had relaxed the crystal to 10.55 Å³ per atom.", "The first relaxation, in r²SCAN, ended with no gap, so PBE0 was also started from the starting structure. That start ended 4 meV per atom lower. The second one's result is given.", "Band gap (PBE0): 2.21 eV, from the top of the valence bands at the zone-boundary point k = (0, 0.5, 0) in the majority spin to the bottom of the conduction bands at a point near k = (0.25, 0.67, 0.33) in the other. The least direct gap within one spin is 2.32 eV, at the zone-boundary point k = (0, 0.5, 0). On this structure r²SCAN's gap is 0.12 eV, from a point near k = (−0.28, 0.19, 0.32) to a point near k = (0.39, 0.03, −0.05), and its least direct gap within one spin is 0.16 eV. Here k is in the reciprocal axes of the conventional cell."]}, "run_times": {"this_calculation": ["The learned potential PET-MAD, first guess at the structure, which DFT may not use (22 atoms): 12 s on 4 vCPUs (AMD EPYC).", "r²SCAN single point, 116 runs: from 5 s (22 atoms, 96 k-points, light settings) to 8.6 min (44 atoms, 216 k-points, spin-polarised) on 16 vCPUs, summing to 3.0 h.", "r²SCAN single point, 6 runs (22 atoms, 24 k-points, spin-polarised): 24 to 85 s each on 4 vCPUs, summing to 6.1 min.", "r²SCAN relaxation, 4 runs (spin-polarised): from 2.7 min (22 atoms, 175 k-points, 2 steps) to 7.5 min (22 atoms, 175 k-points, 13 steps) on 16 vCPUs, summing to 22 min.", "r²SCAN+U single point, 107 runs: from 5 s (22 atoms, 64 k-points, light settings) to 9.2 min (44 atoms, 30 k-points, spin-polarised, light settings) on 16 vCPUs, summing to 3.6 h.", "r²SCAN+U single point, 2 runs (22 atoms, 24 k-points, spin-polarised, light settings): 19 to 46 s each on 4 vCPUs (AMD EPYC).", "r²SCAN+U search for the lowest filling of the orbitals, 3 runs (22 atoms, 12 k-points, spin-polarised, light settings): 29 s to 6.5 min each on 4 vCPUs, summing to 9.7 min.", "r²SCAN+U search for the lowest filling of the orbitals (22 atoms, 12 k-points, spin-polarised, light settings): 48 s on 16 vCPUs (AMD EPYC).", "PBE0 single point, 15 runs (spin-polarised): from 5.7 min (22 atoms, 24 k-points) to 1.7 h (44 atoms, 12 k-points) on 16 vCPUs, summing to 6.3 h.", "PBEsol+U single point, 14 runs (spin-polarised): from 12 s (22 atoms, 12 k-points) to 84 s (44 atoms, 6 k-points) on 4 vCPUs, summing to 9.9 min.", "PBEsol+U search for the lowest filling of the orbitals, 7 runs (spin-polarised, light settings): from 58 s (22 atoms, 12 k-points) to 14 min (44 atoms, 6 k-points) on 4 vCPUs, summing to 38 min.", "PBE0 single point, with its SCF unconverged (22 atoms, 24 k-points, spin-polarised): 2.1 min on 16 vCPUs (Intel Xeon).", "PBE0 relaxation, 6 runs (spin-polarised): from 72 min (22 atoms, 24 k-points, 13 steps) to 3.9 h (44 atoms, 12 k-points, 16 steps) on 16 vCPUs, summing to 13 h.", "r²SCAN single point with band energies, 3 runs (22 atoms, 441 k-points, spin-polarised): from 3.2 min (bands at 45 k-points) to 8.2 min (bands at 264 k-points) on 16 vCPUs, summing to 15 min.", "PBE0 single point with band energies, 2 runs (22 atoms, 36 k-points, bands at 8 k-points, spin-polarised): 9.3 to 13 min each on 16 vCPUs.", "Together these used 437 vCPU-hours."]}}